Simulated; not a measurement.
{"material": "amorphous Ge₃₁Se₆₉", "family": "infrared chalcogenide glasses", "design": {"base": "Se", "second": "Ge", "second_percent": 31, "third": null, "third_percent": 0, "fourth": null, "fourth_percent": 0}, "nominal_atomic_percent": {"Ge": 31.0, "Se": 69.0}, "method": "One cell of this glass, which learned potentials quenched from the melt and DFT then relaxed. One cell's values scatter about the glass's. The melts were cooled under a load, which was chosen to bring six trial glasses near their measured densities. So fast a quench leaves more disorder than a real glass has, and the composition may really crystallise or unmix. VASP then calculated the cells in r²SCAN+rVV10 at one k-point, without spin. A cell counts as relaxed if no force is over 0.15 eV/Å. A learned potential proposes how the ions follow a strain or a field, and directions in which it slides are pinned. That can leave one cell's modulus a fifth too high. The moduli are Voigt's averages, an upper bound. Neighbours are counted within 0.4 Å of the sum of their covalent radii but not across four-membered rings, and their means are over the atoms. The mean bond length averages each kind of bond's median. The formation energy is from the elements' crystals and molecules, whose runs had their own cutoff and k-meshes, with no correction. The electrons' responses are plain r²SCAN's. The spectrum is of independent electrons on a finer mesh, with the empty bands raised by HSE06's shift. Tauc's line is fitted where α is 100,000 to 400,000 per cm. The index is at 1550 nm, from that spectrum alone. The index leaves out the defects' absorption, below the Tauc gap or under 0.25 eV in r²SCAN. A nearly gapless cell's index can be a fifth from the others'.", "check_against_measurements": {"summary": "Against measurements on chalcogenide films and glasses, this method's mean error, and its root-mean-square error in a change, were: density 3% low and 4% (32 cases, and 1 with no value); Young's modulus 14% low and 20% (32 cases); index 7% high and 11% (18 cases); dielectric constant κ 4% high and 24% (8 cases, and 2 with no value); Tauc gap 22% low and 29% (27 cases). Over amorphous materials of all sorts, they were 1% high and 2% for 50 bond lengths, and 1% high and 13% for 53 coordination numbers. Between like materials the Tauc gap did no better than predicting no change. There were too few cases to judge dielectric constant κ. No formation energy or thermal conductivity was compared.", "properties": {"density": {"bar": "met", "least_change_taken_as_resolved": "10%"}, "Young's modulus": {"bar": "missed, with an error in a change of 20%, against a bar of 13% and 44% for predicting no change", "least_change_taken_as_resolved": "22%"}, "refractive index": {"bar": "missed, with an error in a change of 11%, against a bar of 3.5% and 22% for predicting no change", "least_change_taken_as_resolved": "13%"}, "mean bond length": {"bar": "missed, with an error in a change of 2.7% among films, against a bar of 2% and 22% for predicting no change", "least_change_taken_as_resolved": "4%"}, "mean coordination number": {"bar": "missed, with an error in a change of 13% (15% among films), against a bar of 10% and 69% for predicting no change", "least_change_taken_as_resolved": "17%"}}, "failed": {"Tauc gap, between like materials": "an error in a change of 29%, against a bar of 9% and 24% for predicting no change"}}, "atoms_in_the_cell": {"Ge": 31, "Se": 69}, "density_g_per_cm3": 4.198, "youngs_modulus_gpa": 16.24, "mean_coordination": 2.62, "mean_bond_length_angstrom": 2.378, "formation_energy_ev_per_atom": -0.184, "static_dielectric_constant": 8.667, "refractive_index": 2.506, "tauc_gap_ev": 1.529, "bulk_modulus_gpa": 12.82, "shear_modulus_gpa": 6.3, "electronic_dielectric_constant": 6.18, "hse06_gap_between_levels_at_gamma_ev": 0.875, "failures": [], "structure_from_the_learned_potential": {"cubic_cell_side_angstrom": 14.436, "positions_angstrom": {"Ge": [[6.794, 1.026, 9.824], [7.04, 5.924, 12.422], [8.423, 12.119, 1.049], [0.548, 5.548, 11.589], [6.21, 13.717, 3.204], [3.819, 5.814, 10.899], [11.73, 11.721, 5.718], [12.727, 8.865, 5.596], [12.397, 5.272, 5.55], [5.571, 8.759, 6.861], [9.316, 8.911, 11.154], [6.076, 4.07, 3.597], [8.515, 9.29, 7.619], [2.249, 11.837, 11.044], [12.788, 3.068, 7.689], [1.8, 8.892, 10.672], [0.472, 8.049, 2.967], [13.306, 3.409, 14.061], [4.515, 5.495, 5.609], [6.181, 9.268, 0.963], [1.387, 1.365, 13.973], [2.79, 2.481, 4.525], [7.774, 5.644, 0.857], [3.183, 8.863, 1.734], [3.523, 0.221, 11.257], [13.306, 13.784, 13.954], [14.377, 0.222, 5.663], [3.299, 13.428, 5.291], [10.118, 1.6, 9.756], [9.04, 13.631, 7.494], [10.865, 10.917, 12.853]], "Se": [[9.089, 5.143, 13.338], [8.948, 0.423, 5.435], [0.628, 1.644, 3.843], [4.508, 1.521, 9.522], [13.27, 5.1, 3.306], [0.915, 3.605, 10.265], [1.167, 10.124, 2.038], [5.407, 6.351, 3.577], [4.473, 12.525, 11.61], [6.409, 0.394, 1.11], [3.795, 10.092, 6.067], [12.85, 10.483, 7.377], [6.187, 3.851, 5.96], [6.633, 0.614, 5.176], [8.144, 7.919, 1.502], [8.715, 0.029, 0.778], [7.189, 8.275, 12.035], [11.058, 14.206, 8.551], [1.099, 13.601, 0.369], [11.98, 10.302, 3.857], [11.222, 3.22, 5.904], [7.154, 13.302, 8.865], [4.047, 8.144, 10.499], [1.824, 10.634, 9.067], [4.839, 12.172, 6.555], [7.587, 8.17, 5.726], [8.21, 2.579, 8.734], [14.347, 1.247, 7.81], [7.744, 11.871, 3.306], [0.047, 7.403, 10.181], [12.649, 12.394, 12.159], [2.507, 5.721, 12.894], [13.902, 5.129, 7.361], [11.218, 3.065, 0.661], [9.169, 11.297, 11.249], [3.488, 1.793, 13.056], [5.659, 5.383, 14.299], [10.479, 10.934, 0.769], [9.582, 0.649, 11.884], [11.295, 8.617, 12.439], [1.114, 12.596, 5.712], [11.025, 7.203, 5.763], [7.313, 1.253, 12.121], [5.968, 4.83, 10.626], [2.327, 4.601, 5.434], [13.015, 5.429, 12.892], [2.666, 4.713, 9.112], [6.733, 11.219, 14.149], [1.314, 13.992, 10.671], [4.346, 2.632, 2.686], [11.798, 3.248, 9.868], [9.964, 8.063, 9.01], [12.794, 7.161, 2.309], [4.272, 8.775, 14.063], [2.306, 6.728, 2.35], [3.567, 1.118, 6.284], [13.749, 1.472, 12.587], [0.896, 3.273, 0.875], [5.022, 9.692, 2.995], [9.307, 11.44, 6.435], [1.443, 10.248, 12.611], [12.054, 1.533, 2.221], [3.867, 13.295, 3.001], [8.182, 3.95, 2.501], [0.481, 8.06, 5.362], [12.124, 13.992, 5.036], [11.673, 13.853, 1.246], [6.52, 9.899, 8.723], [4.168, 6.926, 7.432]]}}, "structure_relaxed_by_dft": {"cubic_cell_side_angstrom": 14.496, "positions_angstrom": {"Ge": [[6.89, 0.885, 9.775], [6.932, 5.93, 12.566], [8.497, 12.153, 1.084], [0.433, 5.574, 11.631], [6.34, 13.775, 3.267], [3.709, 5.731, 10.996], [11.648, 12.077, 5.499], [12.851, 9.184, 5.568], [12.389, 5.52, 5.552], [5.357, 8.78, 7.009], [9.251, 8.875, 11.322], [6.213, 4.192, 3.694], [8.232, 9.328, 7.898], [2.314, 11.893, 11.099], [12.86, 3.14, 7.56], [1.776, 8.913, 10.792], [0.5, 8.138, 3.042], [13.255, 3.36, 14.05], [4.477, 5.552, 5.649], [6.233, 9.324, 1.023], [1.361, 1.365, 13.956], [3.009, 2.519, 4.466], [7.787, 5.681, 0.916], [3.237, 8.941, 1.822], [3.569, 0.243, 11.26], [13.335, 13.799, 13.999], [0.133, 0.367, 5.476], [3.418, 13.536, 5.336], [10.217, 1.417, 9.598], [9.116, 13.319, 7.505], [10.866, 10.919, 12.968]], "Se": [[9.008, 5.123, 13.398], [9.122, 0.22, 5.544], [0.983, 1.62, 3.635], [4.613, 1.493, 9.528], [13.272, 5.204, 3.319], [0.764, 3.631, 10.291], [1.232, 10.217, 2.13], [5.482, 6.451, 3.673], [4.502, 12.629, 11.757], [6.501, 0.382, 1.156], [3.715, 10.185, 6.032], [12.96, 10.822, 7.241], [6.208, 3.948, 6.063], [6.847, 0.621, 5.224], [8.166, 7.939, 1.589], [8.787, 14.488, 0.747], [7.099, 8.287, 12.201], [11.166, 14.031, 8.495], [1.107, 13.656, 0.286], [12.317, 10.5, 3.697], [11.252, 3.413, 5.826], [7.219, 13.196, 8.928], [3.972, 8.042, 10.609], [1.991, 10.618, 9.146], [4.892, 12.175, 6.601], [7.396, 8.092, 6.019], [8.285, 2.419, 8.631], [0.027, 1.417, 7.629], [7.871, 11.915, 3.361], [14.479, 7.469, 10.266], [12.655, 12.376, 12.233], [2.378, 5.69, 12.975], [13.898, 5.269, 7.369], [11.212, 3.019, 0.595], [9.165, 11.279, 11.36], [3.437, 1.874, 13.009], [5.623, 5.41, 0.017], [10.575, 10.994, 0.838], [9.672, 0.488, 11.765], [11.217, 8.585, 12.642], [1.228, 12.773, 5.778], [11.103, 7.497, 5.743], [7.442, 1.162, 12.061], [5.858, 4.725, 10.831], [2.345, 4.557, 5.436], [12.941, 5.379, 12.888], [2.567, 4.652, 9.173], [6.798, 11.251, 14.245], [1.395, 14.036, 10.599], [4.546, 2.789, 2.655], [11.859, 3.109, 9.762], [9.742, 8.0, 9.185], [12.915, 7.251, 2.272], [4.325, 8.799, 14.2], [2.355, 6.811, 2.462], [3.776, 1.189, 6.263], [13.788, 1.388, 12.601], [0.807, 3.277, 0.762], [5.098, 9.796, 3.051], [9.229, 11.106, 6.622], [1.447, 10.348, 12.689], [12.096, 1.524, 2.302], [3.99, 13.409, 3.039], [8.322, 4.056, 2.596], [0.463, 8.088, 5.421], [12.489, 14.422, 4.73], [11.751, 13.916, 1.258], [6.17, 9.867, 8.952], [3.879, 6.971, 7.42]]}}, "run_times": ["melt and quench on a learned NEP in LAMMPS, and an anneal on PET-MAD-S 1.6, 6 runs (100 atoms): 1,072 to 1,331 s each on 4 vCPUs (AMD EPYC).", "r²SCAN+rVV10 relaxation in VASP, 6 runs (100 atoms): 404 to 2,516 s each on 16 vCPUs (AMD EPYC, Intel Xeon).", "r²SCAN response to a field in VASP, 4 runs (100 atoms): 1,483 to 2,771 s each on 16 vCPUs (AMD EPYC, Intel Xeon).", "r²SCAN+rVV10 force constants in VASP, 4 runs (100 atoms): 458 to 1,338 s each on 16 vCPUs (AMD EPYC, Intel Xeon).", "r²SCAN+rVV10 elastic constants in VASP, 6 runs (100 atoms): 740 to 1,268 s each on 16 vCPUs (AMD EPYC, Intel Xeon).", "HSE06 levels in VASP, 4 runs (100 atoms): 149 to 233 s each on 16 vCPUs (AMD EPYC).", "r²SCAN optical spectrum in VASP, 4 runs (100 atoms): 504 to 876 s each on 16 vCPUs (AMD EPYC, Intel Xeon)."]}